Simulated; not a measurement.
{"formula": "Ag2Au3Sb", "space_group": "Cmmm", "property": "Bader charges", "method": {"name": "r²SCAN, with Bader's analysis of the density", "program": "our DFT code", "known_error": "In our tests on over 100 crystals, our DFT code's and VASP's mean charges of an element differed by 0.01 e in the median, and by about 0.3 e at most, in perchlorates, where our DFT code's match a calculation with all the electrons."}, "notes": ["Sites are numbered by element in the order of the structure's list, and are given only where an element's atoms differ by 0.05 e or more.", "A Bader charge is not an oxidation state: in a salt it's usually smaller, and in an alloy it also counts how the atoms share the space.", "Our own script averages the atoms' charges, and gives any maximum of the density on a bond between two like atoms of a non-metal or metalloid to those atoms.", "Electrons between the atoms, as in an electride, count as an atom's unless the density has a maximum there.", "The values leave out spin–orbit coupling."], "values": {"mean_charges_e": {"Ag": 0.22, "Au": -0.29, "Sb": 0.42}, "charges_of_unlike_sites_e": {"Au1": -0.34, "Au2": -0.26}, "mean_basin_volumes_Å3": {"Ag": 16.2, "Au": 19.9, "Sb": 20.2}}, "structure": {"cell": {"a": 4.207, "b": 12.994, "c": 4.107}, "sites": [["Ag", "4i", 0, 0.3287, 0], ["Au", "2c", 0.5, 0, 0.5], ["Au", "4j", 0, 0.1721, 0.5], ["Sb", "2a", 0, 0, 0]], "relaxed_in": "r²SCAN", "starting_structure": "a calculated one from the Alexandria database"}, "ground_state": {"method": "r²SCAN", "program": "our DFT code", "energy_above_hull_meV_per_atom": 87, "magnetic_order": "none"}, "run_times": {"this_property": ["Our DFT code, r²SCAN single point with Bader charges (6 atoms, 768 k-points): 14 s on 4 vCPUs (AMD EPYC)."]}}